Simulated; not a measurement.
{"formula": "Ag4Sb3S8", "space_group": "R-3m", "property": "plasma frequency and Fermi velocity", "method": {"name": "r²SCAN", "program": "The DFT code and BoltzTraP2 26.3.1", "known_error": "In our tests on 28 metals, its plasma frequencies missed the measured ones by 13% in the median and were mostly too high, most of all in the magnets Fe and FeSn, at 1.7 and 2.6 times the measured."}, "notes": ["BoltzTraP2 interpolated the bands from 489 irreducible k-points. The sums over the Fermi surface are at 300 K, without spin–orbit coupling. The plasma frequency is Drude's, unscreened. All electrons are taken to have one mean free path λ, which isn't calculated. Correlations that make electrons heavier are left out."], "values": {"plasma_frequency_eV": 2.44, "rms_fermi_velocity_1e5_m_per_s": 2.64, "resistivity_times_mean_free_path_1e-16_ohm_m2": 23.2, "lowest_plasma_frequency_eV": 2.28, "highest_plasma_frequency_eV": 2.52, "resistivity_times_mean_free_path_along_best_axis_1e-16_ohm_m2": 21.8, "resistivity_times_mean_free_path_along_worst_axis_1e-16_ohm_m2": 26.7}, "structure": {"cell": {"a": 7.645, "c": 20.037}, "sites": [["Ag", "3a", 0, 0, 0], ["Ag", "3b", 0, 0, 0.5], ["Ag", "6c", 0, 0, 0.363], ["Sb", "9d", 0.5, 0, 0.5], ["S", "6c", 0, 0, 0.2428], ["S", "18h", 0.1587, 0.8413, 0.0874]], "relaxed_in": "r²SCAN", "starting_structure": "a calculated one from the Alexandria database"}, "ground_state": {"method": "r²SCAN", "program": "dft", "energy_above_hull_meV_per_atom": 106, "magnetic_order": "none"}, "notes_on_the_results": {"notes": ["The plasma frequency is 2.52 eV in the ab plane and 2.28 along c, with a root mean square of 2.44. On their own k-mesh, these sums have 0.74 states per eV and atom at the Fermi level.", "The resistivity times λ is 21.8 × 10⁻¹⁶ Ω m² in the ab plane and 26.7 along c, with a harmonic mean of 23.2."]}, "run_times": {"this_property": ["r²SCAN single point with band energies, 7 runs (15 atoms, 5×5×5 k-mesh): from 9 s (bands at 32 k-points) to 29 s (bands at 489 k-points) on 16 vCPUs, summing to 2.1 min.", "BoltzTraP2, band interpolation and Boltzmann transport, 4 runs (15 atoms, 4 bands): from 3 s (32 irreducible k-points) to 3 s (489 irreducible k-points) on 4 vCPUs (AMD EPYC), summing to 12 s.", "Together these used 34 vCPU-minutes."]}}